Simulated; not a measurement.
{"formula": "Nb3B4", "space_group": "Immm", "property": "Bader charges", "method": {"name": "r²SCAN, with Bader's analysis of the density", "program": "our DFT code", "known_error": "In our tests on over 100 crystals, our DFT code's and VASP's mean charges of an element differed by 0.01 e in the median, and by about 0.3 e at most, in perchlorates, where our DFT code's match a calculation with all the electrons."}, "notes": ["Sites are numbered by element in the order of the structure's list, and are given only where an element's atoms differ by 0.05 e or more.", "A Bader charge is not an oxidation state: in a salt it's usually smaller, and in an alloy it also counts how the atoms share the space.", "Our own script averages the atoms' charges, and gives any maximum of the density on a bond between two like atoms of a non-metal or metalloid to those atoms.", "Electrons between the atoms, as in an electride, count as an atom's unless the density has a maximum there."], "structure": {"cell": {"a": 3.145, "b": 3.304, "c": 14.088}, "sites": [["Nb", "2a", 0, 0, 0], ["Nb", "4j", 0.5, 0, 0.185], ["B", "4i", 0, 0, 0.4359], ["B", "4j", 0.5, 0, 0.3675]], "relaxed_in": "r²SCAN", "starting_structure": "a calculated one from the Materials Project"}, "values": {"mean_charges_e": {"Nb": 1.2, "B": -0.9}, "charges_of_unlike_sites_e": {"Nb1": 1.44, "Nb2": 1.08, "B1": -0.8, "B2": -1.0}, "mean_basin_volumes_Å3": {"Nb": 12.4, "B": 9.0}}, "ground_state": {"method": "r²SCAN", "program": "our DFT code", "energy_above_hull_meV_per_atom": 0, "magnetic_order": "none"}, "run_times": {"this_property": ["Our DFT code, r²SCAN single point with Bader charges (7 atoms, 1,296 k-points): 13 s on 4 vCPUs (AMD EPYC)."]}}